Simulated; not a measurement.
{"formula": "TaB2", "space_group": "P6/mmm", "property": "dilute substitutional solute", "of": {"solute": "Au"}, "method": {"name": "r²SCAN supercell, relaxed in a fixed cell and corrected for its strain", "program": "dft", "known_error": "In pure non-magnetic metals, plain r²SCAN missed 22 measured heats of solution by 0.13 eV on average and up to 0.5, 32 changes of volume by 0.6 Å³ and up to 3.8, with transition metals' the worst, and 18 bindings with a vacancy by 0.07 eV and up to 0.2, and all three heats at saturation were 0.3 to 0.7 eV too high; no compound was checked."}, "notes": ["One atom of Au took the place of one of B or Ta in a supercell of 81 atoms that repeats every 9.3 Å, and the atoms were relaxed in the fixed cell. Each of two unlike sites was calculated.", "No site between the atoms was calculated. Each relaxation kept its starting symmetry, so a lower form with less would have been missed. Zero-point motion and the entropy of vibrations are left out.", "Only the kinds of vacancy beside the solute were calculated, and the host's commonest may be another.", "The values leave out spin–orbit coupling."], "caution": "Some of these results are doubtful; see the notes after them.", "structure": {"cell": {"a": 3.09, "c": 3.306}, "sites": [["Ta", "1a", 0, 0, 0], ["B", "2d", "1/3", "2/3", 0.5]], "relaxed_in": "r²SCAN", "starting_structure": "a measured one from the Crystallography Open Database"}, "values": {"replaces": "B", "heat_of_solution_from_its_element_eV": 3.77, "chemical_potential_of_the_replaced_atom_for_that_heat_from_its_element_eV": -0.46, "heat_of_solution_at_saturation_eV": 3.77, "change_of_volume_Å3_per_solute_atom": 17.6, "strongest_binding_with_a_neighbouring_vacancy_eV": 0.53, "that_vacancy_is_of": "B"}, "ground_state": {"method": "r²SCAN", "program": "dft", "energy_above_hull_meV_per_atom": 65, "magnetic_order": "none"}, "notes_on_the_results": {"notes": ["Its heat of solution on B is 3.77 eV, counted from fcc Au (space group Fm-3m). That is for the growth of the host that favours the solute most, with a chemical potential, counted from the element at 0 K, of −0.46 eV for B, in equilibrium with solid Ta₃B₄ from the Materials Project. It would be 4.03 eV on Ta, in the growth that favours each. None of the compounds of Au that were calculated would form first in that growth, so the heat at saturation is the same. The higher that is, the less dissolves. The host lies 65 meV per atom above its competing phases, which set the chemical potentials. Its own atoms' are on average that much higher, and one element's may be several times that, which would shift the heats.", "Relaxing moves the nearest atoms: 3 B by 0.25 Å outwards on average. By the cell's stress and the host's bulk modulus, each atom of Au would swell the crystal by 17.6 Å³, or 193% of a mean atom's volume. For the fixed cell's strain, 0.27 eV has been taken off its energy there. For so large a misfit, larger cells changed the heats by up to 0.2 eV in our tests. No moment was put on the solute.", "Its binding energy with a vacancy of B at 1.78 Å is 0.53 eV, so they attract. There the Au, which is on B, moves 0.22 Å towards the empty site. That is counted from the solute and the vacancy in cells of their own, with every cell corrected for its strain."]}, "run_times": {"this_property": ["Choice of a supercell: 3 s on 16 vCPUs (AMD EPYC).", "r²SCAN single point, 3 runs (3 atoms, 7,938 k-points): 9 to 10 s each on 4 vCPUs, summing to 29 s.", "r²SCAN single point, 8 runs: from 26 s (81 atoms, 3×3×3 k-mesh, spin-polarised) to 3.7 min (80 atoms, 294 k-points) on 16 vCPUs (AMD EPYC), summing to 11 min.", "r²SCAN relaxation in a fixed cell, 8 runs (3×3×3 k-mesh): from 21 s (81 atoms, 5 steps) to 76 s (80 atoms, 6 steps) on 16 vCPUs (AMD EPYC), summing to 5.2 min.", "Together these used 4.3 vCPU-hours.", "Its runs, timed or not, include those on the perfect crystal, but not any shared ones behind its elements' energies and its competing phases."]}}